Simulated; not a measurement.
{"formula": "Zr", "space_group": "P6_3/mmc", "property": "relaxed structure and ground state", "method": {"name": "r²SCAN0", "program": "dft", "in_general": "The crystal is relaxed with density functional theory in a plane-wave PAW code, using r²SCAN0, a hybrid of r²SCAN with a quarter of exact exchange, with spin. DFT starts from a learned potential's guess (PET-MAD or PET-OMat) where that lies near the starting structure, and from the starting structure too where the guess goes far. A few collinear magnetic orders are tried wherever a moment survives, and the relaxation keeps the starting symmetry unless such an order lowers it. All this is at 0 K, for perfectly ordered crystals, without zero-point energy, spin–orbit coupling, a Hubbard U or long-range dispersion forces. Here r²SCAN relaxes each crystal first and searches its magnetic orders. r²SCAN0 then relaxes it again on a coarser k-mesh, and its energy is corrected to the usual mesh by the change that r²SCAN shows between the two. In HSE06, where we tested it, that leaves an error of about 2 meV per atom in an insulator, and up to 20 in a metal. Where both functionals give a crystal no moments and a gap of over 0.15 eV, and r²SCAN shows that the coarser mesh displaces its structure, that is corrected in the same way."}, "notes": ["r²SCAN0 began from r²SCAN's result, and ran on a coarser k-mesh. Its energy is corrected to the usual mesh by the change that r²SCAN shows between the two, which in a metal leaves it uncertain by 5 to 20 meV per atom."], "values": {"volume_Å3_per_atom": 23.68, "density_g_per_cm3": 6.4, "formation_energy_eV_per_atom": 0.018, "band_gap_eV": 0.0, "magnetic_order": "none"}, "structure": {"cell": {"a": 3.259, "c": 5.15}, "sites": [["Zr", "2c", "1/3", "2/3", 0.25]], "relaxed_in": "r²SCAN0", "starting_structure": "a measured one from the Crystallography Open Database", "before_relaxation": {"space_group": "P6_3/mmc", "cell": {"a": 3.232, "c": 5.147}, "sites": [["Zr", "2c", "1/3", "2/3", 0.25]]}}, "measured": ["Measured at an unlisted temperature: a = 3.232 Å and c = 5.147 Å (Wyckoff, Crystal Structures, volume 1, 1963; COD 9008523). The relaxed volume is 1.7% larger."], "notes_on_the_results": {"notes": ["Relaxed Zr: space group P6_3/mmc, 2 atoms in the primitive cell, 23.68 Å³ per atom, 6.40 g/cm³", "Neighbours: Zr has 12 Zr (6 at 3.19 and 6 at 3.26 Å) [anticuboctahedron].", "Formation energy: 0.018 eV per atom, from ω-Zr (space group P6/mmm; r²SCAN0 puts this form 18 meV per atom lower than hcp Zr).", "Magnetism: no moments. No lower state with moments came from a search in r²SCAN.", "r²SCAN had relaxed the crystal to 23.50 Å³ per atom.", "Band gap (r²SCAN0): none, so it is a metal."]}, "run_times": {"this_calculation": ["r²SCAN single point, 5 runs (2 atoms): from 4 s (245 k-points, spin-polarised) to 7 s (5,200 k-points) on 4 vCPUs, summing to 26 s.", "r²SCAN relaxation, 2 runs (2 atoms): 6 s (2,250 k-points, 5 steps) and 14 s (5,200 k-points, 4 steps) on 4 vCPUs.", "r²SCAN0 relaxation (2 atoms, 1,152 k-points, 4 steps): 2.0 min on 16 vCPUs (AMD EPYC).", "Together these used 35 vCPU-minutes."]}}